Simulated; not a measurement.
{"formula": "Cs2AgCl3", "space_group": "Pnma", "property": "surface energy and band edges", "of": {"face": "(0 1 2)", "termination": "Cs, with AgCl2 at 0.21 Å, Cs at 0.44 Å and Cl at 0.68 Å beneath it as cut"}, "method": {"name": "r²SCAN+rVV10 on a slab, with HSE06 for the band edges that are marked so", "program": "dft", "known_error": "In our tests on ten faces, ionisation energies were on average 0.4 eV off in HSE06 and 0.8 in r²SCAN, and up to 1.1 and 1.7 too low (MgO), and seven faces' affinities 0.3 and 0.4 eV off on average, and up to 0.9 and 1.2; the surface energy is untested."}, "notes": ["The band edges are the crystal's own, and leave out the face's states in the gap.", "The cut breaks 11.2 Cs–Cl (3.44 to 3.52 Å) and 1.9 Ag–Cl (2.60 Å) bonds per nm², for the two new faces together.", "The slab is bare and stoichiometric. A learned potential (PET-OMat) chose its cut and starting positions, from which r²SCAN+rVV10 relaxed it, with its middle held. A reconstruction may have been missed.", "The remaining notes are on the crystal's structure and ground state.", "r²SCAN+rVV10 puts Cu's and Ag's filled d levels too high, so such a compound's gap is typically 1 to 2 eV too narrow, and can close."], "caution": "Some of these results are doubtful; see the notes after them.", "structure": {"cell": {"a": 13.087, "b": 4.513, "c": 13.685}, "sites": [["Cs", "4c", 0.0127, 0.25, 0.173], ["Cs", "4c", 0.1732, 0.25, 0.5188], ["Ag", "4c", 0.2544, 0.25, 0.8005], ["Cl", "4c", 0.137, 0.25, 0.951], ["Cl", "4c", 0.2765, 0.25, 0.2106], ["Cl", "4c", 0.4421, 0.25, 0.8595]], "relaxed_in": "r²SCAN+rVV10", "starting_structure": "a measured one from the Crystallography Open Database", "slab": {"atoms": 120, "thickness_A": 18.8, "surface_cell": {"a": 13.09, "b": 16.39, "gamma": 90.0}}}, "values": {"surface_energy_J_per_m2": 0.3, "ionisation_energy_eV": 5.5, "electron_affinity_eV": 1.95, "ionisation_energy_hse06_eV": 6.18, "electron_affinity_hse06_eV": 1.61, "gap_at_face_eV": 3.43, "filled_surface_states_above_valence_top_eV": 0.11, "tensile_surface_stress_averaged_over_directions_N_per_m": 0.1, "outer_atoms_move_out_from_slab_middle_A": {"Cs": 0.0}}, "ground_state": {"method": "r²SCAN+rVV10", "program": "dft", "energy_above_hull_meV_per_atom": 6, "magnetic_order": "none"}, "notes_on_the_results": {"notes": ["Relaxing moves Ag atoms by up to 1.8 Å, so the values are of a face that has rearranged, and may no longer end as it was cut.", "Another cut of this face, which the learned potential puts about as low or lower, wasn't calculated to the end or failed a check."]}, "run_times": {"this_property": ["The learned potential PET-OMat, first guess at the structure, which DFT may not use (24 atoms): 8 s on 4 vCPUs (Intel Xeon).", "The learned potential PET-OMat, screening and relaxations of candidate slabs, 3 runs (at most 128 atoms): from 42 s (1 face) to 7.0 min (13 faces) on 16 vCPUs (AMD EPYC), summing to 8.8 min.", "r²SCAN+rVV10 relaxation in a fixed cell, 7 runs (cell with vacuum): from 22 s (24 atoms, 8 k-points, 5 steps) to 2.4 min (120 atoms, 2 k-points, 7 steps) on 16 vCPUs (AMD EPYC), summing to 7.0 min.", "r²SCAN+rVV10 single point, 9 runs: from 11 s (24 atoms, 28 k-points) to 1.9 min (120 atoms, 4 k-points, cell with vacuum) on 16 vCPUs (AMD EPYC), summing to 5.7 min.", "r²SCAN+rVV10 single point, 4 runs (24 atoms): from 17 s (3 k-points, cell with vacuum) to 28 s (20 k-points) on 4 vCPUs (AMD EPYC), summing to 93 s.", "r²SCAN+rVV10 single point with band energies, 3 runs (cell with vacuum): from 52 s (48 atoms, 10 k-points, bands at 18 k-points) to 6.4 min (120 atoms, 4 k-points, bands at 12 k-points) on 16 vCPUs (AMD EPYC), summing to 8.2 min.", "r²SCAN+rVV10 single point with band energies, 2 runs (24 atoms, bands at 1 k-point): 14 s (6 k-points) and 19 s (12 k-points) on 4 vCPUs (AMD EPYC).", "HSE06 single point (24 atoms, 6 k-points): 17 s on 32 vCPUs (AMD EPYC).", "HSE06 single point, 3 runs (cell with vacuum): from 28 s (24 atoms, 3 k-points) to 1.7 min (72 atoms, 1 k-point) on 16 vCPUs, summing to 2.7 min.", "Together these used 8.9 vCPU-hours.", "These runs were for 4 cuts of its faces together."]}}